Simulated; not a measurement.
{"material": "amorphous Al₀.₅Ti₀.₅O₁.₅N₀.₁₇ on monolayer MoS₂", "family": "amorphous insulators on monolayer channels", "design": {"channel": "MoS2", "host": "Ti", "guest": "Al", "share": 0.5, "nitrogen": 0.1}, "what": "one periodic stack of amorphous Al₀.₅Ti₀.₅O₁.₅N₀.₁₇ and monolayer MoS₂, with two interfaces", "formula": "Al24Mo12Ti24H8N8O76S24", "method": "A stack is periodic, with one perfect trigonal prismatic sheet of 12 formula units between the two faces of a film of the insulator. The film was melted and quenched alone by the learned potential PET-MAD, with every mass set to 25 u, and four hydrogens on each face, which extra anions balance (two H₂O in an oxide). Restraints kept it within 21 Å, the anions apart, and each hydrogen on an anion near its face. That potential, with D3's dispersion, laid the sheet on the film and set the stack's height. Then r²SCAN+rVV10 relaxed its atoms for up to about eight steps at Γ, and r²SCAN at one other k-point lined up the sheet and the film's middle by the potentials at their atoms. The insulator's edges are medians over 6 cells of the glass alone, which PET-MAD quenched and r²SCAN relaxed. They are from PBE0 with 1/ε∞ of exact exchange, in one snapshot of PET-MAD's zero-point and 300 K vibrations. The sheet is cut from the 2H crystal, as r²SCAN+rVV10 relaxes that. Its edges are the free sheet's in HSE06, each moved as spin–orbit coupling moves r²SCAN's. The code is our DFT code, but for the crystal, the spin–orbit shifts and the glass's ε∞, which are VASP's.", "check_against_measurements": {"summary": "This method failed its check, against 20 barriers for holes by photoemission on MoS₂ and WS₂ of one or more layers. A change of insulator was 1.31 eV off (root mean square), where 0.5 was allowed and predicting no change gives 1.28. The values were 1.0 eV off, and the worst, one each of TiO₂ and ZnO, 2.5 eV. Three changes of channel on silica were 0.95 eV off, against 0.57. Six conduction edges by internal photoemission were from 0.4 eV too low to 1.4 eV too high. These figures are from before hydrogen was tethered to the anions in the melt. The channel's gap, which the barrier for electrons subtracts, is unchecked, as are the density, the permittivity and the bonds.", "properties": {}}, "caveats": ["The barriers rest on the dipoles of the film's faces, which the potential and the assumed amount of hydrogen set, and the standard errors leave that out. The potential feels no long-range field, and nothing keeps a film unpolarised. So a stack's barriers are for the film's middle, between faces whose own can differ by 2 eV. An insulator that is grown on a sheet may meet it quite differently, and its screening of the sheet's gap isn't included.", "A stack has a gap if r²SCAN gives it over 0.3 eV at its one k-point. The others are averaged in, and the mean is unsound if they are the majority.", "By our own rule, a cell is partly crystallised if its cations' strongest Bragg peak is over half a perfect crystal's. Glassy ones have 0.15 to 0.4 of it, and some lie between.", "The hybrid's gaps of these glasses can miss those of real films by about 2 eV either way. Silica's is 9.9 eV against a measured 8.9 (Afanas'ev and Stesmans, 2000).", "The quick quench leaves defects in some films, such as molecules of water, or silicon with under four anions."], "against_photoemission": "This very pair wasn't compared. In the check's Al₂O₃ on monolayer MoS₂, the insulator's conduction edge over the channel's valence edge is 0.31 eV above one group's measured value, and the barrier for holes is 0.61 eV below one group's measured value. In the check's Al₂O₃ on multilayer MoS₂, the barrier for holes is within 0.1 eV of the median of 2 series of measurements (whose values span 0.0 eV). In the check's TiO₂ on monolayer MoS₂, the barrier for holes is within 0.1 eV of one group's measured value. In the check's TiO₂ on multilayer MoS₂, the barrier for holes is 2.49 eV above one group's measured value. Those two groups' measurements conflict by about 2.5 eV, once the calculated change with thickness is allowed for. In the check's Al₀.₅₇Hf₀.₄₃O₁.₇₂ on multilayer MoS₂, the barrier for holes is 0.18 eV below one group's measured value. In the check's Al₀.₇₁Hf₀.₂₉O₁.₆₅ on multilayer MoS₂, the barrier for holes is 0.25 eV below one group's measured value. Nitrogen moves the valence edge, and this design may miss by another amount.", "this_stack": {"electron_barrier_ev": 1.189, "hole_barrier_ev": 1.592, "r2scan_gap_at_one_k_point_ev": 1.965}, "mean_of_all_stacks": {"electron_barrier_ev": 1.05, "hole_barrier_ev": 1.733, "percent_with_a_gap": 100.0}, "partly_crystallised": false, "strongest_bragg_peak_of_the_cations": 0.353, "closest_pair_across_without_hydrogen": {"atoms": "S–O", "angstrom": 3.1}, "hydrogens_on_no_anion": 0, "oxygens_with_two_or_more_hydrogens": 1, "quench_ps": 14.4, "structure_from_learned_potential": {"lattice_angstrom": [[11.0, 0.0, 0.0], [-5.5, 9.526, 0.0], [0.0, 0.0, 24.864]], "sites_fractional": [["Mo", 0.1713, 0.6522, 0.0603], ["S", 0.8387, 0.3179, 0.9959], ["S", 0.8382, 0.3185, 0.1207], ["Mo", 0.3383, 0.9867, 0.0602], ["S", 0.0072, 0.6548, 0.9969], ["S", 0.0034, 0.6517, 0.1221], ["Mo", 0.1719, 0.1531, 0.0598], ["S", 0.8389, 0.8204, 0.9974], ["S", 0.8383, 0.8194, 0.1225], ["Mo", 0.3389, 0.4862, 0.06], ["S", 0.0052, 0.152, 0.9972], ["S", 0.0056, 0.1539, 0.1223], ["Mo", 0.5059, 0.8192, 0.0604], ["S", 0.1732, 0.4875, 0.9974], ["S", 0.1712, 0.4854, 0.1225], ["Mo", 0.5035, 0.3176, 0.0584], ["S", 0.1718, 0.9864, 0.9976], ["S", 0.1714, 0.9867, 0.1226], ["Mo", 0.6718, 0.6533, 0.0593], ["S", 0.3371, 0.3197, 0.9968], ["S", 0.3394, 0.3195, 0.1221], ["Mo", 0.8388, 0.9863, 0.06], ["S", 0.5049, 0.6526, 0.9975], ["S", 0.5058, 0.6522, 0.1227], ["Mo", 0.6712, 0.1517, 0.0589], ["S", 0.3377, 0.8195, 0.9987], ["S", 0.3382, 0.8199, 0.1228], ["Mo", 0.8398, 0.4854, 0.0581], ["S", 0.5037, 0.1506, 0.9966], ["S", 0.506, 0.154, 0.1217], ["Mo", 0.005, 0.8197, 0.0599], ["S", 0.6715, 0.4864, 0.9961], ["S", 0.6727, 0.4838, 0.1191], ["Mo", 0.0057, 0.3193, 0.0591], ["S", 0.6723, 0.985, 0.9973], ["S", 0.6729, 0.9879, 0.1226], ["Al", 0.4114, 0.564, 0.493], ["O", 0.0837, 0.0743, 0.2597], ["O", 0.5027, 0.1155, 0.5206], ["Ti", 0.0463, 0.0161, 0.3996], ["O", 0.8543, 0.1771, 0.4438], ["O", 0.8133, 0.6228, 0.5275], ["O", 0.1404, 0.6837, 0.7871], ["O", 0.3777, 0.9364, 0.8268], ["Al", 0.8295, 0.5962, 0.5981], ["Al", 0.6371, 0.9522, 0.5384], ["O", 0.6051, 0.9565, 0.467], ["O", 0.5399, 0.2037, 0.7185], ["Al", 0.3794, 0.9843, 0.5723], ["Ti", 0.9607, 0.4541, 0.2921], ["N", 0.5665, 0.6724, 0.4492], ["O", 0.377, 0.1126, 0.6213], ["O", 0.1846, 0.4409, 0.3938], ["N", 0.2322, 0.9292, 0.7202], ["Al", 0.1202, 0.5246, 0.4452], ["O", 0.2356, 0.6107, 0.5924], ["Ti", 0.9295, 0.2669, 0.5253], ["Al", 0.6016, 0.5549, 0.4092], ["O", 0.8843, 0.5742, 0.314], ["O", 0.608, 0.4059, 0.4389], ["Ti", 0.8296, 0.8547, 0.6662], ["O", 0.8667, 0.9189, 0.4395], ["O", 0.9575, 0.7624, 0.6994], ["O", 0.2556, 0.8729, 0.5202], ["O", 0.8591, 0.586, 0.7973], ["Ti", 0.2182, 0.8724, 0.7916], ["O", 0.3661, 0.1202, 0.3201], ["Ti", 0.1092, 0.0415, 0.7345], ["Ti", 0.4361, 0.2785, 0.4899], ["Ti", 0.554, 0.7885, 0.7357], ["O", 0.3955, 0.7023, 0.7829], ["Al", 0.2286, 0.5668, 0.7565], ["O", 0.613, 0.3557, 0.3143], ["O", 0.4912, 0.9091, 0.2697], ["O", 0.7974, 0.013, 0.6487], ["O", 0.411, 0.6999, 0.3569], ["O", 0.6463, 0.1725, 0.6326], ["O", 0.0972, 0.9453, 0.8083], ["N", 0.0531, 0.4197, 0.7866], ["Ti", 0.5176, 0.2684, 0.3742], ["Ti", 0.9185, 0.9793, 0.2953], ["N", 0.0117, 0.6352, 0.6132], ["O", 0.6384, 0.9043, 0.3712], ["O", 0.9982, 0.9089, 0.5258], ["Al", 0.0971, 0.0915, 0.5179], ["O", 0.5152, 0.9063, 0.6889], ["O", 0.4534, 0.4051, 0.6464], ["Ti", 0.8541, 0.5291, 0.4711], ["Al", 0.7823, 0.0086, 0.4143], ["O", 0.1169, 0.1583, 0.4514], ["Al", 0.244, 0.1745, 0.2935], ["O", 0.7389, 0.4162, 0.6168], ["O", 0.6845, 0.4802, 0.7117], ["Ti", 0.5653, 0.8136, 0.3024], ["O", 0.3847, 0.9041, 0.4218], ["N", 0.2749, 0.1908, 0.7213], ["Al", 0.2991, 0.3493, 0.6895], ["O", 0.8795, 0.2993, 0.3312], ["O", 0.5315, 0.341, 0.5532], ["O", 0.3024, 0.4779, 0.7264], ["O", 0.4013, 0.1525, 0.4341], ["O", 0.1223, 0.9087, 0.4207], ["Ti", 0.4882, 0.779, 0.4242], ["O", 0.9212, 0.4488, 0.4216], ["O", 0.7376, 0.1332, 0.5476], ["O", 0.9577, 0.8617, 0.3362], ["O", 0.3547, 0.3895, 0.469], ["O", 0.0378, 0.3012, 0.6851], ["O", 0.0585, 0.6358, 0.4891], ["O", 0.9672, 0.3411, 0.5972], ["O", 0.1958, 0.6444, 0.6909], ["N", 0.7192, 0.7703, 0.7287], ["Al", 0.8511, 0.6859, 0.3545], ["O", 0.6692, 0.6237, 0.3434], ["O", 0.4357, 0.4084, 0.3715], ["O", 0.2075, 0.2648, 0.6246], ["N", 0.649, 0.5462, 0.2364], ["O", 0.7421, 0.8815, 0.2685], ["O", 0.8054, 0.3725, 0.5166], ["O", 0.8243, 0.1469, 0.826], ["Ti", 0.0114, 0.1756, 0.6318], ["N", 0.7476, 0.6962, 0.6222], ["Ti", 0.043, 0.4887, 0.6483], ["O", 0.2639, 0.8441, 0.6208], ["O", 0.7742, 0.2, 0.7218], ["Al", 0.2325, 0.5883, 0.3502], ["Al", 0.3696, 0.1036, 0.6948], ["Ti", 0.1547, 0.6969, 0.5609], ["O", 0.2748, 0.172, 0.5359], ["Al", 0.8234, 0.2772, 0.3972], ["Al", 0.473, 0.8485, 0.8297], ["O", 0.9139, 0.0642, 0.3575], ["Ti", 0.9498, 0.2451, 0.7582], ["O", 0.0217, 0.0167, 0.6627], ["O", 0.1585, 0.6641, 0.3944], ["Al", 0.364, 0.2603, 0.5978], ["O", 0.355, 0.3394, 0.266], ["Al", 0.1268, 0.7735, 0.6744], ["O", 0.5083, 0.8137, 0.8929], ["Ti", 0.5459, 0.5895, 0.6207], ["O", 0.8244, 0.651, 0.4248], ["O", 0.4854, 0.8929, 0.579], ["O", 0.187, 0.1797, 0.3594], ["Ti", 0.7037, 0.3261, 0.69], ["Ti", 0.7968, 0.6438, 0.7408], ["Al", 0.6766, 0.0615, 0.6746], ["Ti", 0.666, 0.2611, 0.5667], ["O", 0.6247, 0.9221, 0.788], ["Al", 0.7427, 0.4671, 0.268], ["Al", 0.5157, 0.0639, 0.451], ["Al", 0.3828, 0.7681, 0.6351], ["Al", 0.9748, 0.5306, 0.7761], ["O", 0.9955, 0.1481, 0.5531], ["Al", 0.2453, 0.3208, 0.4077], ["O", 0.6331, 0.191, 0.4], ["O", 0.4644, 0.5673, 0.5579], ["Ti", 0.8235, 0.7999, 0.5019], ["O", 0.7251, 0.8578, 0.5385], ["O", 0.4795, 0.6846, 0.658], ["O", 0.8468, 0.4136, 0.2346], ["O", 0.9212, 0.4732, 0.7046], ["O", 0.4768, 0.6356, 0.2712], ["Ti", 0.4954, 0.4929, 0.2952], ["Ti", 0.2047, 0.8145, 0.4447], ["O", 0.0095, 0.1172, 0.7648], ["O", 0.3167, 0.647, 0.4699], ["O", 0.1484, 0.5429, 0.289], ["O", 0.0826, 0.4009, 0.4959], ["H", 0.4117, 0.0829, 0.2978], ["H", 0.6958, 0.6519, 0.2312], ["H", 0.5992, 0.5022, 0.2013], ["H", 0.4438, 0.8759, 0.2356], ["H", 0.4523, 0.8167, 0.9217], ["H", 0.7805, 0.1932, 0.8435], ["H", 0.7448, 0.0529, 0.8124], ["H", 0.0623, 0.9709, 0.8391]]}, "structure_after_r2scan": {"lattice_angstrom": [[11.0, 0.0, 0.0], [-5.5, 9.526, 0.0], [0.0, 0.0, 24.864]], "sites_fractional": [["Mo", 0.1756, 0.623, 0.0604], ["S", 0.8432, 0.2895, 0.9961], ["S", 0.8432, 0.2902, 0.1218], ["Mo", 0.3426, 0.9574, 0.0601], ["S", 0.0108, 0.6244, 0.9968], ["S", 0.0082, 0.6226, 0.1226], ["Mo", 0.176, 0.1237, 0.0598], ["S", 0.8432, 0.7908, 0.997], ["S", 0.8424, 0.7897, 0.1226], ["Mo", 0.343, 0.4572, 0.0598], ["S", 0.0093, 0.1231, 0.9969], ["S", 0.0096, 0.1242, 0.1227], ["Mo", 0.5103, 0.7908, 0.0602], ["S", 0.1766, 0.4577, 0.9971], ["S", 0.1759, 0.4561, 0.1229], ["Mo", 0.5085, 0.2892, 0.0587], ["S", 0.176, 0.9571, 0.9971], ["S", 0.1758, 0.9572, 0.1228], ["Mo", 0.6759, 0.6235, 0.0593], ["S", 0.3417, 0.2905, 0.9966], ["S", 0.3435, 0.2904, 0.1223], ["Mo", 0.843, 0.9573, 0.06], ["S", 0.5093, 0.6243, 0.9969], ["S", 0.5097, 0.6236, 0.1226], ["Mo", 0.6764, 0.1236, 0.0594], ["S", 0.3418, 0.7899, 0.9983], ["S", 0.3431, 0.7908, 0.1232], ["Mo", 0.8437, 0.4564, 0.0588], ["S", 0.5088, 0.1221, 0.9965], ["S", 0.5099, 0.1246, 0.1223], ["Mo", 0.0096, 0.79, 0.0599], ["S", 0.6762, 0.457, 0.9961], ["S", 0.6762, 0.4543, 0.1203], ["Mo", 0.0096, 0.2901, 0.0594], ["S", 0.6768, 0.9568, 0.9972], ["S", 0.6768, 0.9581, 0.1229], ["Al", 0.4115, 0.5695, 0.4934], ["O", 0.0827, 0.0908, 0.2607], ["O", 0.4993, 0.123, 0.5195], ["Ti", 0.0401, 0.0196, 0.4], ["O", 0.8528, 0.186, 0.4436], ["O", 0.8106, 0.6279, 0.5259], ["O", 0.141, 0.6877, 0.7864], ["O", 0.3775, 0.9423, 0.8261], ["Al", 0.8275, 0.6023, 0.5967], ["Al", 0.6351, 0.9604, 0.5383], ["O", 0.6058, 0.9653, 0.4666], ["O", 0.5386, 0.2132, 0.7189], ["Al", 0.3764, 0.9913, 0.5719], ["Ti", 0.9641, 0.4654, 0.2912], ["N", 0.5668, 0.6797, 0.4497], ["O", 0.3768, 0.12, 0.6214], ["O", 0.1793, 0.4454, 0.3946], ["N", 0.2326, 0.9342, 0.7201], ["Al", 0.1136, 0.5327, 0.4463], ["O", 0.2327, 0.6179, 0.5916], ["Ti", 0.9281, 0.2755, 0.5264], ["Al", 0.6104, 0.5675, 0.4093], ["O", 0.8858, 0.5852, 0.312], ["O", 0.6206, 0.4213, 0.4425], ["Ti", 0.83, 0.861, 0.6658], ["O", 0.8633, 0.9257, 0.4396], ["O", 0.9563, 0.773, 0.6993], ["O", 0.2522, 0.8818, 0.5199], ["O", 0.86, 0.5936, 0.7978], ["Ti", 0.2173, 0.8771, 0.7914], ["O", 0.3634, 0.1301, 0.3192], ["Ti", 0.1057, 0.0459, 0.7346], ["Ti", 0.433, 0.2822, 0.4909], ["Ti", 0.5526, 0.7933, 0.7339], ["O", 0.3954, 0.7099, 0.7818], ["Al", 0.2273, 0.5754, 0.7561], ["O", 0.6179, 0.3618, 0.3127], ["O", 0.4836, 0.9159, 0.2723], ["O", 0.7972, 0.0196, 0.6513], ["O", 0.4123, 0.7008, 0.3575], ["O", 0.6475, 0.1792, 0.6337], ["O", 0.0938, 0.9479, 0.8077], ["N", 0.0521, 0.4251, 0.7858], ["Ti", 0.5137, 0.2774, 0.3712], ["Ti", 0.9167, 0.9917, 0.2957], ["N", 0.0095, 0.6438, 0.6132], ["O", 0.6354, 0.9124, 0.3715], ["O", 0.9957, 0.9153, 0.5263], ["Al", 0.0929, 0.0976, 0.5196], ["O", 0.5123, 0.9136, 0.6881], ["O", 0.4543, 0.4106, 0.6474], ["Ti", 0.8271, 0.5216, 0.4685], ["Al", 0.7769, 0.0158, 0.4159], ["O", 0.109, 0.1626, 0.4531], ["Al", 0.2417, 0.1884, 0.295], ["O", 0.7367, 0.4234, 0.6167], ["O", 0.6829, 0.4898, 0.7108], ["Ti", 0.5632, 0.8226, 0.3032], ["O", 0.3826, 0.9104, 0.4222], ["N", 0.2716, 0.195, 0.7217], ["Al", 0.3015, 0.3565, 0.6907], ["O", 0.8823, 0.3118, 0.3311], ["O", 0.5285, 0.346, 0.5538], ["O", 0.3001, 0.4862, 0.7248], ["O", 0.4036, 0.1639, 0.433], ["O", 0.118, 0.915, 0.4213], ["Ti", 0.4858, 0.7841, 0.4249], ["O", 0.9167, 0.4577, 0.4224], ["O", 0.7363, 0.1407, 0.5483], ["O", 0.9591, 0.8739, 0.3357], ["O", 0.3534, 0.3947, 0.468], ["O", 0.0293, 0.307, 0.6848], ["O", 0.0612, 0.644, 0.489], ["O", 0.9671, 0.3551, 0.5961], ["O", 0.1952, 0.6529, 0.6899], ["N", 0.7176, 0.7749, 0.7278], ["Al", 0.8531, 0.697, 0.3526], ["O", 0.6713, 0.6364, 0.3421], ["O", 0.4515, 0.4172, 0.3717], ["O", 0.2071, 0.2739, 0.6259], ["N", 0.6543, 0.5581, 0.2358], ["O", 0.7402, 0.8942, 0.2692], ["O", 0.8022, 0.3781, 0.5174], ["O", 0.8225, 0.1554, 0.8275], ["Ti", 0.0106, 0.1809, 0.6332], ["N", 0.7479, 0.7047, 0.6206], ["Ti", 0.0428, 0.498, 0.6479], ["O", 0.2615, 0.8515, 0.62], ["O", 0.771, 0.2082, 0.7235], ["Al", 0.2323, 0.5932, 0.351], ["Al", 0.3686, 0.1092, 0.6953], ["Ti", 0.1509, 0.7036, 0.5595], ["O", 0.2719, 0.1799, 0.5366], ["Al", 0.822, 0.2859, 0.3968], ["Al", 0.475, 0.8564, 0.8278], ["O", 0.9116, 0.0729, 0.3584], ["Ti", 0.9476, 0.2507, 0.7582], ["O", 0.0235, 0.0228, 0.6617], ["O", 0.1588, 0.6705, 0.3942], ["Al", 0.3627, 0.268, 0.5988], ["O", 0.3566, 0.3529, 0.2681], ["Al", 0.1248, 0.7814, 0.6737], ["O", 0.5143, 0.8205, 0.8899], ["Ti", 0.5458, 0.5961, 0.6216], ["O", 0.823, 0.6622, 0.4227], ["O", 0.4826, 0.9003, 0.5778], ["O", 0.1877, 0.1902, 0.3618], ["Ti", 0.7026, 0.3345, 0.6902], ["Ti", 0.7974, 0.6503, 0.7412], ["Al", 0.6758, 0.0682, 0.6767], ["Ti", 0.6634, 0.2668, 0.5679], ["O", 0.625, 0.9303, 0.7855], ["Al", 0.745, 0.4735, 0.266], ["Al", 0.5136, 0.0725, 0.4497], ["Al", 0.3801, 0.7757, 0.6342], ["Al", 0.9733, 0.536, 0.776], ["O", 0.9924, 0.1545, 0.5551], ["Al", 0.228, 0.3202, 0.4126], ["O", 0.6325, 0.2006, 0.3996], ["O", 0.4642, 0.5697, 0.5583], ["Ti", 0.8207, 0.8064, 0.5024], ["O", 0.725, 0.8682, 0.5386], ["O", 0.4786, 0.6936, 0.6567], ["O", 0.8517, 0.4229, 0.233], ["O", 0.9187, 0.4828, 0.7049], ["O", 0.481, 0.6476, 0.2698], ["Ti", 0.5015, 0.5073, 0.2947], ["Ti", 0.2009, 0.8198, 0.4452], ["O", 0.0029, 0.1186, 0.7641], ["O", 0.318, 0.6534, 0.47], ["O", 0.1515, 0.5513, 0.2891], ["O", 0.0809, 0.4057, 0.4954], ["H", 0.4055, 0.0886, 0.2968], ["H", 0.7019, 0.6646, 0.2326], ["H", 0.6044, 0.5188, 0.2003], ["H", 0.4448, 0.8857, 0.2367], ["H", 0.4478, 0.7972, 0.9185], ["H", 0.7764, 0.2017, 0.8434], ["H", 0.7452, 0.0621, 0.8137], ["H", 0.0621, 0.9764, 0.8387]]}, "definitions": "The barrier for holes is the channel's valence edge less the insulator's, and that for electrons is the insulator's conduction edge less the channel's. By our own rule, the glass's valence edge passes over one filled level for every 20 anions, which in oxides usually puts it 0.2 to 0.7 eV under the highest, and with nitrogen can put it further. Its conduction edge passes over up to as many empty levels that are spread over fewer than ten atoms.", "run_times": ["r²SCAN and HSE06 on the channel in our DFT code, 2 runs (3 to 12 atoms): 8 to 30 s each on 16 vCPUs (AMD EPYC, Intel Xeon).", "melt, quench and vibrations of the glass with PET-MAD, 6 runs (112 atoms): 2,227 to 2,305 s each on 4 vCPUs (AMD EPYC).", "r²SCAN relaxation of the glass in our DFT code, 6 runs (112 atoms): 220 to 938 s each on 16 vCPUs (AMD EPYC).", "levels of the glass in our DFT code, once with HSE06 and twice with dielectric-dependent PBE0, 6 runs (112 atoms): 280 to 652 s each on 16 vCPUs (AMD EPYC).", "melt and quench of the film with PET-MAD, 16 runs (140 atoms): 2,239 to 4,542 s each on 4 vCPUs (AMD EPYC).", "relaxation of the sheet on the film with PET-MAD and D3, 16 runs (176 atoms): 409 to 1,082 s each on 4 vCPUs (AMD EPYC).", "r²SCAN+rVV10 relaxation of the stack in our DFT code, 16 runs (176 atoms): 71 to 265 s each on 16 vCPUs (AMD EPYC, Intel Xeon)."]}